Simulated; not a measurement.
{"formula": "CuGa2AsSe2", "space_group": "Cmc2_1", "property": "spontaneous polarisation and its reversal", "method": {"name": "r²SCAN, with a search for a non-polar structure from which the Berry phase could be followed, at 0 K", "program": "The DFT code, with our own scripts for that search", "known_error": "In our tests on eight crystals a second program repeated the reference's energy within about 4 meV per atom, but those references all had sound paths to their crystals, and lay less than 200 meV per atom above them."}, "notes": ["The reference was relaxed with its symmetry held, and is given with its own axes, origin and order of sites.", "The search went on to far references, which take a large shear, or a shift of over 1.2 Å for some atom or 0.56 Å as a root mean square.", "Of three far references that were found, DFT was given only the one that a learned potential, PET-OMat, chose after relaxing each itself. No value here is the potential's.", "References were sought only in the crystal's primitive cell. An antipolar order that needs a larger cell wasn't tried, and could lie far lower, even below the crystal.", "The remaining notes are on the crystal's structure and ground state.", "r²SCAN puts Cu's and Ag's filled d levels too high, so such a compound's gap is typically 0.6 to 1.1 eV too narrow, and can close."], "caution": "Some of these results are doubtful; see the notes after them.", "values": {"spontaneous_polarisation_μC_per_cm2": null, "switching_barrier_upper_bound_meV_per_atom": null, "polar_well_depth_upper_bound_meV_per_atom": null, "ideal_switching_field_upper_bound_MV_per_cm": null, "reference_energy_above_the_crystal_meV_per_atom": 244, "reference_structure": {"space_group": "Cmcm", "cell": {"a": 12.242, "b": 7.091, "c": 6.637}, "sites": [["Cu", "4c", 0, 0.1733, 0.25], ["Ga", "8g", 0.1581, 0.6707, 0.25], ["As", "4c", 0, 0.8487, 0.25], ["Se", "8g", 0.1689, 0.3333, 0.25]]}}, "structure": {"cell": {"a": 11.905, "b": 6.869, "c": 6.599}, "sites": [["Cu", "4a", 0, 0.1682, 0], ["Ga", "8b", 0.1553, 0.3238, 0.4846], ["As", "4a", 0, 0.1472, 0.3544], ["Se", "8b", 0.1669, 0.3335, 0.8659]], "relaxed_in": "r²SCAN", "starting_structure": "a calculated one from the Alexandria database"}, "ground_state": {"method": "r²SCAN", "program": "dft", "energy_above_hull_meV_per_atom": 99, "magnetic_order": "none"}, "notes_on_the_results": {"notes": ["No polarisation or barrier is given. The reference is a non-polar structure halfway to the reversed crystal, but it has no gap, or one under 0.15 eV, in r²SCAN (whose gaps are usually too narrow). Each atom is taken straight to a nearby place of its kind in the reversed copy, so routes on which a group turns far, and most on which layers slide, aren't tried.", "With no path to it, a reference this high says little of how firmly the crystal is polar, and no depth is given for the polar well.", "A far one, in space group I4/mmm, lies 236 meV per atom above the crystal. It gives no polarisation, since it has no gap, or one under 0.15 eV, in r²SCAN (whose gaps are usually too narrow)."]}, "run_times": {"this_property": ["r²SCAN relaxation, 6 runs (12 atoms): from 16 s (300 k-points, 2 steps) to 27 s (400 k-points, 5 steps) on 16 vCPUs (AMD EPYC), summing to 2.0 min.", "The learned potential PET-OMat, screening of polarisation-switching paths (12 atoms, 3 paths): 22 s on 4 vCPUs (AMD EPYC).", "r²SCAN single point (12 atoms, 400 k-points): 13 s on 16 vCPUs (AMD EPYC).", "Together these used 37 vCPU-minutes."]}}